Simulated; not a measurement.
{"formula": "Ba2CrTaO6", "space_group": "Fm-3m", "property": "electric field gradients and quadrupole couplings", "method": {"name": "r²SCAN+U (U = 1 eV on Cr)", "program": "dft", "known_error": "In our tests on 74 crystals, none a known magnet or with a U, 83 quadrupole couplings lay typically 10% from the measured ones, but small ones can be far off, and in four salts with nearly degenerate d orbitals Fe's Mössbauer splittings were mostly 1.6 to 3 times too large."}, "notes": ["The gradients are for atoms at rest. Vzz is the tensor's principal value of largest size. A coupling is the size of eQVzz/h, for the isotope's tabulated quadrupole moment Q (Stone, IAEA, INDC(NDS)-0833, 2021).", "Spin–orbit coupling is left out, which can move the gradients at and beside Ta. In our tests it moved some heavy elements' by next to nothing, and Bi's in Bi₂Se₃ by over half.", "The gradients are those of the magnetic state, whose order, uneven filling of the orbitals or slight distortion can give a site a gradient or an asymmetry that the structure's symmetry forbids. Where it makes a site's atoms differ, the largest is given. An NQR line leaves out the hyperfine field of that order, which would split it.", "The remaining notes are on the crystal's structure and ground state.", "In our tests on oxides, the gap in r²SCAN with a U missed measured ones by 0.5 eV on average, and was about as often too wide as too narrow.", "r²SCAN+U can choose the wrong magnetic order, or give one to a crystal that really has none."], "caution": "The crystal's structure or ground state is in some doubt; see the notes after the results.", "structure": {"cell": {"a": 8.061}, "sites": [["Ba", "8c", 0.25, 0.25, 0.25], ["Cr", "4a", 0, 0, 0], ["Ta", "4b", 0.5, 0.5, 0.5], ["O", "24e", 0.2519, 0, 0]], "relaxed_in": "r²SCAN+U (U = 1 eV on Cr)", "starting_structure": "a calculated one from the Alexandria database"}, "values": {"sites": {"Ba": {"Vzz_1e21_V_per_m2": -0.01, "asymmetry": 0.0, "isotope": "137Ba", "quadrupole_coupling_size_MHz": 0.059, "highest_NQR_line_MHz": 0.029}, "Cr": {"Vzz_1e21_V_per_m2": 0.029, "asymmetry": 0.0, "isotope": "53Cr", "quadrupole_coupling_size_MHz": 0.105, "highest_NQR_line_MHz": 0.053}, "Ta": {"Vzz_1e21_V_per_m2": -0.061, "asymmetry": 0.0, "isotope": "181Ta", "quadrupole_coupling_size_MHz": 4.68, "highest_NQR_line_MHz": 1.0}, "O": {"Vzz_1e21_V_per_m2": 4.34, "asymmetry": 0.01, "Vzz_axis": "along ⟨100⟩ (along its bonds to Cr and Ta)", "isotope": "17O", "quadrupole_coupling_size_MHz": 2.69, "highest_NQR_line_MHz": 0.806}}}, "ground_state": {"method": "r²SCAN+U", "program": "dft", "energy_above_hull_meV_per_atom": 0, "magnetic_order": "antiferromagnetic"}, "notes_on_the_results": {"notes": ["Among the atoms of O, Vzz lies along 3 different directions.", "By Löwdin's projections, O's p orbital along the axis of Vzz holds 1.60 electrons, and the two across it 1.69 each on average. These counts move charge from anions to cations, so they compare only between sites with like neighbours, and to about 0.03 electron. In our tests an imbalance of under 0.2 electron followed the gradient poorly.", "The remaining notes are on the crystal's structure and ground state.", "In rougher runs, whose k-points may differ, another magnetic order has nearly the lowest one's energy, and a gap in r²SCAN+U that is about 0.5 eV wider."]}, "run_times": {"this_property": ["r²SCAN+U single point with electric field gradients (20 atoms, 216 k-points, spin-polarised): 25 s on 16 vCPUs (AMD EPYC).", "r²SCAN+U single point (20 atoms, 216 k-points, spin-polarised): 16 s on 16 vCPUs (AMD EPYC).", "Together these used 11 vCPU-minutes."]}}